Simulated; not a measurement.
{"formula": "Ti12Al3Sb", "space_group": "Pmmm", "property": "a calculation that gave no result", "of": {"calculation": "magnetocrystalline anisotropy", "settings": {"functional": "r2SCAN", "self-consistent": false}}, "method": {"name": "magnetocrystalline anisotropy, for the crystal as relaxed in r²SCAN", "program": "dft"}, "notes": ["The remaining notes are on the crystal's structure and ground state.", "r²SCAN can give a metal moments that are too large, or that the real one lacks, and can choose the wrong order."], "caution": "The crystal's structure or ground state is in some doubt; see the notes after the results.", "structure": {"cell": {"a": 5.184, "b": 5.183, "c": 10.332}, "sites": [["Ti", "2i", 0.2516, 0, 0], ["Ti", "2j", 0.2451, 0, 0.5], ["Ti", "2r", 0, 0.5, 0.125], ["Ti", "2r", 0, 0.5, 0.3719], ["Ti", "4v", 0.5, 0.2476, 0.2444], ["Al", "1f", 0.5, 0.5, 0], ["Al", "2q", 0, 0, 0.2511], ["Sb", "1h", 0.5, 0.5, 0.5]], "relaxed_in": "r²SCAN", "starting_structure": "a calculated one from the Alexandria database"}, "ground_state": {"method": "r²SCAN", "program": "dft", "energy_above_hull_meV_per_atom": 49, "magnetic_order": "ferromagnetic", "kind_of_order_is_decided_in_this_method": false}, "notes_on_the_results": {"notes": ["The anisotropy is not settled, since the spins' response to spin–orbit coupling could not be solved.", "The remaining notes are on the crystal's structure and ground state.", "The magnetic order is undecided, since the lowest states are too close to rank with confidence."]}, "run_times": {"this_calculation": ["r²SCAN single point with force-theorem magnetic anisotropy, stopped by an error (16 atoms, 144 k-points, spin-polarised): 52 s on 16 vCPUs (AMD EPYC)."]}}